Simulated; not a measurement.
{"title": "Co-reactant's ligand exchange, on α-cristobalite SiO₂(101) with 4.9 single silanols per nm²: first W(NtBu)₂(NMe₂)₂ binds at O–H and loses NMe₂ as HNMe₂; and in this step H₂S replaces the grafted group's NMe₂ with SH, releasing HNMe₂", "sort": "co-reactant's ligand exchange", "process": "Steps of this sort occur in a co-reactant's half-cycle of atomic layer deposition. These molecules and this surface are one of many combinations that were calculated for comparison, and need not be a working process.", "equation": "O–W(NtBu)₂(NMe₂)* + H₂S → O–W(NtBu)₂(SH)* + HNMe₂", "notation": "A star marks what is bound to the surface. The atoms before a grafted atom count the surface's hydrogens that its ligands have taken, and it may be bonded to more. NtBu is tert-butylimido and NMe₂ is dimethylamido.", "surface": "α-cristobalite SiO₂(101) with 4.9 single silanols per nm², carrying the product of O–H* + W(NtBu)₂(NMe₂)₂ → O–W(NtBu)₂(NMe₂)* + HNMe₂. Its W atom is bonded to one O of the face's own", "molecules": ["W(NtBu)₂(NMe₂)₂, bis(tert-butylimido)bis(dimethylamido)tungsten (BTBMW)", "H₂S, hydrogen sulfide", "HNMe₂, dimethylamine"], "series": [{"series": "on α-cristobalite SiO₂(101) with 4.9 single silanols per nm²: first M(NtBu)₂(NMe₂)₂ binds at O–H and loses NMe₂ as HNMe₂; and in this step H₂S replaces the grafted group's NMe₂ with SH, releasing HNMe₂", "what_changes": "the central atom M", "here": "W"}, {"series": "on α-cristobalite SiO₂(101) with 4.9 single silanols per nm²: first W(NtBu)₂(NMe₂)₂ binds at O–H and loses NMe₂ as HNMe₂; and in this step HY replaces the grafted group's NMe₂ with Y, releasing HNMe₂", "what_changes": "the molecule HY", "here": "H₂S"}], "method": {"slab": "The slab was cut from the bulk crystal, with two sheets of tetrahedra. Its lowest layers are held at the bulk's places, and their cut bonds are capped with H. Its top was annealed with the learned potential PET-MAD-S 1.6, and r²SCAN+rVV10 then chose among several forms. The cell has r²SCAN+rVV10's own lattice constants. For this record DFT relaxed all but the 40 held atoms of the slab's 149 (WSi₃₂C₁₀H₃₉N₃O₆₄), in a periodic cell of 12.86 by 12.86 Å at 99° (1.63 nm²) that is 27.5 Å high. Any DFT that went into making the slab beforehand, as for its lattice constants, was done in our DFT code, another plane-wave PAW code.", "dft": "Plane-wave PAW DFT in VASP 6.6.1, with a cutoff of 500 eV, the Γ point alone, Gaussian smearing of 0.01 eV and a dipole correction. Each gas is one molecule in a box, at the same cutoff. The PAW datasets are VASP's C_GW_new, H_GW, N_GW_new, O_GW_new, S_h, Si and W_sv_GW, whose projectors are applied in real space on slabs. Structures were converged on r²SCAN+rVV10's own forces, to 0.03 eV/Å unless a doubt says otherwise, by our optimiser, in which a learned potential only chooses the next point. Each energy is then a single point from a fresh start, with its total moment held at a whole number. Where a closed shell on a slab had orbitals that polarise easily, or a narrow gap, a start with opposed moments was tried too, and a triplet if that won, if the gap was narrow or, in r²SCAN+rVV10, if one atom had filled and empty levels close together. A molecule with a small gap was tried at other total moments. Other methods began from r²SCAN+rVV10's moments, and on a slab kept an open shell's total. The lowest state is given, and that search can miss a lower one. The values in HSE06-D3(BJ), rev-vdW-DF2 and RPBE are such single points on r²SCAN+rVV10's structures, and not those methods' own minima or saddles. RPBE has no dispersion term, so can put a state that dispersion binds, as it does a large adsorbed molecule, far too high. Short launches in RPBE start each run, seed its spins, and print the charges of r²SCAN+rVV10's orbitals, which they then hold still. Their energies and forces, of which VASP can warn, aren't used.", "search": "Paths were searched with the potential PET-MAD (PET-MAD-S 1.6, learned from r²SCAN without spin), with D3(BJ) added. From 3 choices of reacting atoms it relaxed 205 poses with the bonds half made, tried to climb from 32 of them to saddles, and drove the bonds from 20 other starts, and found 47 paths, repeats included. The choices were of these sorts: at the grafted W, with the molecule's hydrogen going straight to the NMe₂; at the grafted W, with the molecule's proton passed on by an OH bonded to one Si. A second learned potential made 163 further searches for saddles and relaxed 200 poses of the adsorbed gas. 5 of the lowest paths were then tried in DFT. The record gives one that runs downhill from the gas if there is one, and otherwise the lowest, preferring those without side reactions. Each saddle has a negative curvature in DFT, and was followed down on both sides. A lower path, or another reaction altogether, may exist. Any barrier between the gas and the path's start wasn't searched for in DFT.", "zero_point_terms": "They are harmonic, from the vibrations of 16 atoms at and around the reacting bonds, with all the others held. Each is for r²SCAN+rVV10's own states, and needn't suit a method whose value is between others. DFT's are from central differences of 0.03 Å, which soften the turning of an X–H, so that a free H₂'s or HF's reads up to about 200i cm⁻¹. "}, "known_errors": ["This sort of step missed our check against measurements. Against 4 measured apparent activation energies, of silanes with silica's OH and of water with Al–CH₃, with zero-point terms added, r²SCAN+rVV10 was off by 0.27 eV on average (31% of their mean size), and too low in 2. On the same structures the error was 0.26 eV (30%) in HSE06-D3(BJ), 0.28 eV (33%) in rev-vdW-DF2, 0.48 eV (56%) in RPBE. Of 5 differences over 0.3 eV between those cases, r²SCAN+rVV10 had the right sign in 3, and was off by 0.45 eV (55%) on average. One reference was measured in supercritical CO₂, and one is our slope through two measured rates. No barrier of a metal precursor, or on a nitride, was checked. As a rough test of energies, one molecule's ligand exchanges in r²SCAN+rVV10 released this share of a whole cycle's measured heat, which includes the film's condensation: 72% for Al₂O₃. These checks, and any counts of repeated searches, are from calculations in our DFT code, another code. On our DFT code's structures for 81 cases, VASP's barriers and energies differed from that code's by a mean 0.016 eV in r²SCAN+rVV10 (1.4% of their mean size), by 0.009 eV or less in HSE06-D3(BJ) and RPBE (under 1%), and by 0.031 eV in rev-vdW-DF2 (3%). In the 38 quickest of 64 cases that were repeated whole, r²SCAN+rVV10's values differed by a median 0.013 eV (1%). But three of those searches ended with another path or site, and had values up to fourfold, or 1.5 eV, apart.", "In 97 random steps of this kind, searched with one potential, a second search with twice the tries found a path more than 0.1 eV lower, or one with no barrier, in 16, where barriers averaged 0.9 eV. Three slower ones hadn't ended, and neither search can find a mechanism that wasn't among its routes.", "In our DFT code, a finer k-mesh moved barriers and reaction energies by under 0.01 eV on average (under 1%), and by 0.17 eV at most.", "Energies are electronic ones, extrapolated to no smearing, with no zero-point, thermal or entropy terms and no spin–orbit coupling. They hold for this slab and coverage, and the slab's size wasn't varied for this case."], "doubts": ["Some of these results are doubtful; see the notes after them."], "reacting_bonds": {"site_and_mechanism": "at the grafted W, with the molecule's hydrogen going straight to the NMe₂", "bonds_to_form": ["H151–N142", "W112–S150"], "bonds_to_break": ["S150–H151"], "bonds_free_to_break_or_stay": ["W112–N142"]}, "outcome": "One saddle was found on the path.", "values": [{"quantity": "barrier", "definition": "The energy of the saddle less that of the adsorbed complex. The path itself starts 0.29 eV above the latter, and no barrier between those two was calculated.", "eV": {"r²SCAN+rVV10": 1.03, "HSE06-D3(BJ)": 1.18, "rev-vdW-DF2": 1.04, "RPBE": 1.31}, "agreement": "The slab's 3 methods with dispersion span 0.15 eV, or 15% of r²SCAN+rVV10's value.", "zero_point_term_to_add_eV": {"r²SCAN+rVV10": -0.08}}, {"quantity": "saddle's energy from the gas", "definition": "The energy of the saddle less that of the reactants apart. It's negative where the saddle lies below the gas's level.", "eV": {"r²SCAN+rVV10": 0.52, "HSE06-D3(BJ)": 0.63, "rev-vdW-DF2": 0.55, "RPBE": 1.25}, "agreement": "The slab's 3 methods with dispersion agree on the sign, and span 0.11 eV, or 21% of r²SCAN+rVV10's value. RPBE, without dispersion, has the same sign as r²SCAN+rVV10.", "zero_point_term_to_add_eV": {"r²SCAN+rVV10": -0.01}}, {"quantity": "reverse barrier", "definition": "The energy of the saddle less that of the path's end.", "eV": {"r²SCAN+rVV10": 1.38, "HSE06-D3(BJ)": 1.45, "rev-vdW-DF2": 1.28, "RPBE": 1.06}, "agreement": "The slab's 3 methods with dispersion span 0.17 eV, or 12% of r²SCAN+rVV10's value.", "zero_point_term_to_add_eV": {"r²SCAN+rVV10": -0.24}}, {"quantity": "adsorption energy", "definition": "The energy of the adsorbed complex less that of the reactants apart. It's negative where the gas binds, before it reacts. Only places near the reacting sites were searched.", "eV": {"r²SCAN+rVV10": -0.51, "HSE06-D3(BJ)": -0.55, "rev-vdW-DF2": -0.49, "RPBE": -0.06}, "agreement": "The slab's 3 methods with dispersion agree on the sign, and span 0.06 eV, or 12% of r²SCAN+rVV10's value. RPBE, without dispersion, has the same sign as r²SCAN+rVV10.", "zero_point_term_to_add_eV": {"r²SCAN+rVV10": 0.07}}, {"quantity": "reaction energy", "definition": "The energy of the products apart less that of the reactants apart. It's negative where the step releases energy. The surface after was relaxed from this path's end, and may not be in its lowest form.", "eV": {"r²SCAN+rVV10": -0.06, "HSE06-D3(BJ)": -0.1, "rev-vdW-DF2": -0.02, "RPBE": -0.28}, "agreement": "The slab's 3 methods with dispersion agree on the sign, and span 0.08 eV. RPBE, without dispersion, has the same sign as r²SCAN+rVV10.", "zero_point_term_to_add_eV": {"r²SCAN+rVV10": 0.13}}, {"quantity": "reaction energy before anything leaves", "definition": "The energy of the path's end less that of the reactants apart.", "eV": {"r²SCAN+rVV10": -0.86, "HSE06-D3(BJ)": -0.82, "rev-vdW-DF2": -0.73, "RPBE": 0.18}, "agreement": "The slab's 3 methods with dispersion agree on the sign, and span 0.13 eV, or 15% of r²SCAN+rVV10's value. RPBE, without dispersion, has the opposite sign to r²SCAN+rVV10.", "zero_point_term_to_add_eV": {"r²SCAN+rVV10": 0.23}}, {"quantity": "desorption energy of what leaves", "definition": "The energy of the products apart less that of the path's end. It includes the surface's relaxation afterwards, and no barrier to it was searched for.", "eV": {"r²SCAN+rVV10": 0.8, "HSE06-D3(BJ)": 0.72, "rev-vdW-DF2": 0.71, "RPBE": -0.46}, "agreement": "The slab's 3 methods with dispersion agree on the sign, and span 0.09 eV, or 11% of r²SCAN+rVV10's value. RPBE, without dispersion, has the opposite sign to r²SCAN+rVV10.", "zero_point_term_to_add_eV": {"r²SCAN+rVV10": -0.1}}], "rate_constants": {"about": "log₁₀ of rates in s⁻¹ over one saddle at one site, by harmonic transition-state theory. Each takes its method's energies, and r²SCAN+rVV10's quantum vibrations of the atoms that the zero-point terms cover, with those under 50 cm⁻¹ raised to that. The spread is that of the methods with dispersion. It isn't the whole error, since tunnelling, other paths, anharmonic motion and the other atoms' entropy are left out. None is given where a barrier is too low for the theory, or from a molecule that the method binds by under 3kT. They haven't been checked against measurements, and aren't rates of growth or etching.", "tables": [{"of": "From the gas over the saddle. It's for a free site and an ideal gas at 1 Torr, and holds while adsorbed molecules mostly desorb again. None is given where they would mostly fill the site.", "rates": [{"celsius": 100, "log10_per_second": {"r²SCAN+rVV10": -4.6, "HSE06-D3(BJ)": -6.0, "rev-vdW-DF2": -5.0, "RPBE": -14.4}, "spread_in_decades": 1.4}, {"celsius": 200, "log10_per_second": {"r²SCAN+rVV10": -3.1, "HSE06-D3(BJ)": -4.2, "rev-vdW-DF2": -3.4, "RPBE": -10.8}, "spread_in_decades": 1.1}, {"celsius": 300, "log10_per_second": {"r²SCAN+rVV10": -2.1, "HSE06-D3(BJ)": -3.0, "rev-vdW-DF2": -2.3, "RPBE": -8.4}, "spread_in_decades": 0.9}, {"celsius": 400, "log10_per_second": {"r²SCAN+rVV10": -1.3, "HSE06-D3(BJ)": -2.1, "rev-vdW-DF2": -1.5, "RPBE": -6.8}, "spread_in_decades": 0.8}]}, {"of": "From the adsorbed complex over the saddle. The molecule can desorb instead, so this doesn't rank gases by how readily they react.", "rates": [{"celsius": 100, "log10_per_second": {"r²SCAN+rVV10": -0.5, "HSE06-D3(BJ)": -2.4, "rev-vdW-DF2": -0.6, "RPBE": null}, "spread_in_decades": 1.9}, {"celsius": 200, "log10_per_second": {"r²SCAN+rVV10": 2.3, "HSE06-D3(BJ)": 0.7, "rev-vdW-DF2": 2.2, "RPBE": null}, "spread_in_decades": 1.6}, {"celsius": 300, "log10_per_second": {"r²SCAN+rVV10": 4.1, "HSE06-D3(BJ)": 2.8, "rev-vdW-DF2": 4.0, "RPBE": null}, "spread_in_decades": 1.3}, {"celsius": 400, "log10_per_second": {"r²SCAN+rVV10": 5.3, "HSE06-D3(BJ)": 4.2, "rev-vdW-DF2": 5.3, "RPBE": null}, "spread_in_decades": 1.1}]}, {"of": "Backwards from the path's end over the saddle. The molecule can desorb instead, so this doesn't rank gases by how readily they react.", "rates": [{"celsius": 100, "log10_per_second": {"r²SCAN+rVV10": -1.6, "HSE06-D3(BJ)": -2.5, "rev-vdW-DF2": -0.3, "RPBE": null}, "spread_in_decades": 2.2}, {"celsius": 200, "log10_per_second": {"r²SCAN+rVV10": 1.8, "HSE06-D3(BJ)": 1.1, "rev-vdW-DF2": 2.8, "RPBE": null}, "spread_in_decades": 1.7}, {"celsius": 300, "log10_per_second": {"r²SCAN+rVV10": 4.0, "HSE06-D3(BJ)": 3.4, "rev-vdW-DF2": 4.9, "RPBE": null}, "spread_in_decades": 1.5}, {"celsius": 400, "log10_per_second": {"r²SCAN+rVV10": 5.6, "HSE06-D3(BJ)": 5.1, "rev-vdW-DF2": 6.3, "RPBE": null}, "spread_in_decades": 1.2}]}]}, "notes": ["A separate search over sites and conformers found no product of this equation alone that lies more than 0.05 eV below this path's.", "HSE06-D3(BJ)'s exact exchange is on VASP's coarser grid (PRECFOCK = Fast). "], "states": {"about": "All of these are r²SCAN+rVV10's, unless a key names another method. An atom's number is its place in the cell, and a bonded neighbour is any atom within about 1.3 times the sum of the covalent radii, which at a saddle can be a mere contact. Energies count from the surface before the step, with any arriving gas far away. An imaginary wavenumber is from DFT's curvature along a direction that the optimiser's model gave, so its size is roughly a lower limit. Stiff vibrations are the harmonic ones above 1300 cm⁻¹, of the atoms around the reacting bonds alone. A slab's gap and edges are those of the whole thin slab at its k-points, surface states and underside included, so they aren't the material's own. Where a molecule has no bound empty level, its LUMO is a state of its box. The dipole is the whole cell's, and is positive where its positive end is on top. Bader's charges are from VASP's smooth valence density, in basins that critic2 found, and in tests lay up to 0.23 e from those of our DFT code (about 6% of Si's, and 10% of H's). ", "in_order": [{"state": "the surface before the step", "is": "a minimum", "lengths_Å": {"W112–N142": 1.94}, "bonded_neighbours_Å": {"W112": "N117 1.75, N131 1.79, N142 1.94, O98 1.91", "N142": "C143 1.45, C141 1.46, W112 1.94"}, "bader_charges_e": {"W112": 2.5, "N142": -1.24}, "gap_eV": {"r²SCAN+rVV10": 4.19, "HSE06-D3(BJ)": 5.08}, "band_edges_from_the_vacuum_eV": {"r²SCAN+rVV10": {"highest_filled": -5.58, "lowest_empty": -1.39}, "HSE06-D3(BJ)": {"highest_filled": -6.15, "lowest_empty": -1.07}}, "dipole_e_Å": 0.42}, {"state": "the arriving gas", "is": "a molecule of H₂S", "lengths_Å": {"S150–H151": 1.34}, "stiff_vibrations_per_cm": [2692, 2705], "bonded_neighbours_Å": {"S150": "H151 1.34, H152 1.34", "H151": "S150 1.34"}, "bader_charges_e": {"S150": 0.12, "H151": -0.06}, "homo_lumo_gap_eV": {"r²SCAN+rVV10": 6.15, "HSE06-D3(BJ)": 6.45}}, {"state": "the adsorbed complex", "is": "a minimum off the path, the lowest that was found with the gas whole, which may lie at another site", "energy_eV": -0.51, "lengths_Å": {"S150–H151": 1.34, "S150–H102": 2.29, "H152–O107": 2.24}, "bonded_neighbours_Å": {"H102": "O105 0.98", "O107": "H110 0.96, Si83 1.63", "S150": "H151 1.34, H152 1.35", "H151": "S150 1.34", "H152": "S150 1.35"}, "bader_charges_e": {"H102": 0.64, "O107": -1.48, "S150": 0.02, "H151": -0.01, "H152": 0.03, "sum over the atoms from the gas": 0.05}, "gap_eV": {"r²SCAN+rVV10": 4.15, "HSE06-D3(BJ)": 5.05}, "dipole_e_Å": 0.4}, {"state": "the path's start", "is": "a minimum", "energy_eV": -0.22, "lengths_Å": {"H151–N142": 2.52, "W112–S150": 4.37, "S150–H151": 1.35, "W112–N142": 1.94}}, {"state": "the saddle", "is": "a saddle", "energy_eV": 0.52, "lengths_Å": {"H151–N142": 1.52, "W112–S150": 3.04, "S150–H151": 1.49, "W112–N142": 2.05}, "angles_deg": {"S150–H151–N142": 154, "W112–N142–H151": 84, "H151–S150–W112": 52, "N142–W112–S150": 67}, "imaginary_wavenumber_per_cm": 564, "bonded_neighbours_Å": {"W112": "N117 1.75, N131 1.79, N142 2.05, O98 1.91", "N142": "C143 1.46, C141 1.47, W112 2.05", "S150": "H152 1.34, H151 1.49", "H151": "S150 1.49"}, "bader_charges_e": {"W112": 2.5, "N142": -1.25, "S150": -0.25, "H151": 0.27}, "gap_eV": {"r²SCAN+rVV10": 3.12, "HSE06-D3(BJ)": 3.98}, "dipole_e_Å": 0.14}, {"state": "the path's end", "is": "a minimum", "energy_eV": -0.86, "lengths_Å": {"H151–N142": 1.02, "W112–S150": 2.44, "S150–H151": 2.5, "W112–N142": 2.37}, "bonded_neighbours_Å": {"W112": "N117 1.74, N131 1.81, N142 2.37, O98 1.95, S150 2.44", "N142": "H151 1.02, C141 1.48, C143 1.48, W112 2.37", "S150": "H152 1.34, W112 2.44", "H151": "N142 1.02"}, "bader_charges_e": {"W112": 2.41, "N142": -1.19, "S150": -0.41, "H151": 0.45}, "gap_eV": {"r²SCAN+rVV10": 3.69, "HSE06-D3(BJ)": 4.56}, "dipole_e_Å": 0.24}, {"state": "the surface after the step", "is": "a minimum", "lengths_Å": {"W112–S150": 2.33}, "stiff_vibrations_per_cm": [2637], "bonded_neighbours_Å": {"W112": "N117 1.74, N131 1.79, O98 1.89, S150 2.33", "S150": "H152 1.35, W112 2.33"}, "bader_charges_e": {"W112": 2.37, "S150": -0.35}, "gap_eV": {"r²SCAN+rVV10": 3.89, "HSE06-D3(BJ)": 4.75}, "band_edges_from_the_vacuum_eV": {"r²SCAN+rVV10": {"highest_filled": -6.24, "lowest_empty": -2.35}, "HSE06-D3(BJ)": {"highest_filled": -6.8, "lowest_empty": -2.05}}, "dipole_e_Å": 0.34}, {"state": "the leaving gas", "is": "a molecule of C₂H₇N", "lengths_Å": {"H151–N142": 1.01}, "bonded_neighbours_Å": {"N142": "H151 1.01, C143 1.45, C141 1.45", "H151": "N142 1.01"}, "bader_charges_e": {"N142": -1.14, "H151": 0.39}, "homo_lumo_gap_eV": {"r²SCAN+rVV10": 5.13, "HSE06-D3(BJ)": 5.61}}]}, "structures": {"about": "Positions in Å of the reacting groups and the atoms that hold them, with the vacuum along +z. The slab is periodic in its plane, so two bonded atoms may be printed a cell apart. The minima and saddles are r²SCAN+rVV10's.", "the path's start": "O98 1.29 11.35 13.72; W112 1.31 11.55 15.62; N117 2.02 10.13 16.36; N131 2.11 13.09 16.05; C141 -1.35 10.51 16.42; N142 -0.52 11.69 16.25; C143 -1.22 12.90 16.65; H144 -0.82 9.61 16.10; H145 -2.26 10.60 15.83; H146 -1.63 10.38 17.48; H147 -1.57 12.82 17.70; H148 -2.10 13.06 16.02; H149 -0.57 13.77 16.57; S150 0.33 11.58 19.88; H151 0.52 11.61 18.54; H152 -0.11 12.85 19.90", "the saddle": "O98 1.35 11.27 13.86; W112 1.42 11.44 15.76; N117 2.44 10.15 16.35; N131 2.09 13.09 16.00; C141 -1.01 9.67 15.76; N142 -0.56 11.03 16.06; C143 -1.61 12.03 15.87; H144 -0.26 8.95 16.10; H145 -1.17 9.53 14.69; H146 -1.96 9.47 16.28; H147 -2.49 11.78 16.49; H148 -1.94 12.08 14.83; H149 -1.25 13.02 16.16; S150 0.61 11.65 18.68; H151 -0.21 11.16 17.54; H152 0.07 12.87 18.55", "the path's end": "O98 1.21 11.26 13.94; W112 1.58 11.50 15.85; N117 2.47 10.15 16.49; N131 2.58 13.01 15.82; C141 -0.55 9.05 15.24; N142 -0.49 10.36 15.92; C143 -1.62 11.23 15.55; H144 0.30 8.45 15.54; H145 -0.52 9.20 14.16; H146 -1.49 8.53 15.48; H147 -2.57 10.68 15.57; H148 -1.46 11.61 14.54; H149 -1.67 12.07 16.25; S150 0.59 12.14 17.98; H151 -0.57 10.20 16.92; H152 0.36 13.43 17.71"}, "notes_on_the_results": {"doubts": ["Another proposed path, which might be lower, came to nothing in DFT. Its hardest step came after the ligand was freed."]}, "run_times": ["search for the lowest product with the learned potential PET-MAD and D3(BJ), 2 runs (152 to 159 atoms): 803 to 1,139 s each on 16 vCPUs (AMD EPYC, Intel Xeon).", "first guesses at the step's saddles with the learned potential PET-MAD and D3(BJ), 2 runs (152 to 159 atoms): 654 to 1,074 s each on 16 vCPUs (AMD EPYC, Intel Xeon).", "relaxations with a learned potential, and not DFT, 3 runs (142 to 152 atoms): 34 to 59 s each on one shared H100.", "checks of the proposed structures with the learned potential PET-MAD and D3(BJ), 3 runs (152 to 159 atoms): 117 to 449 s each on 8 vCPUs (AMD EPYC, Intel Xeon).", "r²SCAN+rVV10 relaxation in VASP, with the learned potential PET-MAD choosing the steps (112 atoms): 765 s on 16 vCPUs (AMD EPYC).", "r²SCAN+rVV10 single point in VASP, after a rough start in RPBE, 18 runs (112 to 152 atoms): 283 to 1,825 s each on 32 vCPUs (AMD EPYC, Intel Xeon).", "r²SCAN+rVV10 relaxation of a molecule in VASP, with the learned potential PET-MAD choosing the steps, 6 runs (3 to 47 atoms): 68 to 4,562 s each on 8 vCPUs (AMD EPYC, Intel Xeon).", "r²SCAN+rVV10 single point of a molecule in VASP, after a rough start in RPBE, 4 runs (3 to 47 atoms): 72 to 547 s each on 8 vCPUs (AMD EPYC).", "r²SCAN+rVV10 relaxation in VASP, with the learned potential PET-MAD choosing the steps, 14 runs (142 to 152 atoms): 616 to 2,115 s each on 32 vCPUs (AMD EPYC, Intel Xeon).", "search for the step's paths with the learned potential PET-MAD and D3(BJ) (152 atoms): 5,296 s on 16 vCPUs (Intel Xeon).", "searches for saddles and their ends with a learned potential, and not DFT, 3 runs (152 atoms): 33 to 327 s each on one shared H100.", "turning groups about their bonds, with no energies: 4 s on 4 vCPUs (AMD EPYC).", "r²SCAN+rVV10 search for saddles and their ends in VASP, with the learned potential PET-MAD choosing the steps (152 atoms): 39,114 s on 32 vCPUs (AMD EPYC).", "rev-vdW-DF2 single point of a molecule in VASP, after a rough start in RPBE, 2 runs (3 to 10 atoms): 44 to 63 s each on 8 vCPUs (AMD EPYC, Intel Xeon).", "RPBE single point of a molecule in VASP, after a rough start in RPBE, 2 runs (3 to 10 atoms): 30 to 35 s each on 8 vCPUs (AMD EPYC, Intel Xeon).", "HSE06-D3(BJ) single point of a molecule in VASP, after a rough start in RPBE, 2 runs (3 to 10 atoms): 32 to 36 s each on 8 vCPUs (AMD EPYC, Intel Xeon).", "rev-vdW-DF2 single point in VASP, after a rough start in RPBE, 5 runs (142 to 152 atoms): 548 to 1,043 s each on 16 vCPUs (AMD EPYC, Intel Xeon).", "RPBE single point in VASP, after a rough start in RPBE, 5 runs (142 to 152 atoms): 573 to 779 s each on 16 vCPUs (AMD EPYC, Intel Xeon).", "HSE06-D3(BJ) single point in VASP, after a rough start in RPBE, 5 runs (142 to 152 atoms): 3,309 to 4,068 s each on 32 vCPUs (AMD EPYC).", "r²SCAN+rVV10 force constants by finite differences in VASP, 5 runs (142 to 152 atoms): 9,523 to 18,903 s each on 32 vCPUs (AMD EPYC, Intel Xeon).", "r²SCAN+rVV10 force constants by finite differences in VASP, 2 runs (3 to 10 atoms): 723 to 2,690 s each on 8 vCPUs (AMD EPYC, Intel Xeon)."]}